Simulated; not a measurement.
{"formula": "KZn4(BO3)3", "space_group": "P2/c", "property": "relaxed structure and ground state", "method": {"name": "r²SCAN+rVV10", "program": "dft", "in_general": "The crystal is relaxed with density functional theory in a plane-wave PAW code, using r²SCAN+rVV10, with spin. That is r²SCAN, a meta-GGA functional, with the nonlocal rVV10 term for dispersion forces. DFT starts from a learned potential's guess (PET-MAD or PET-OMat) where that lies near the starting structure, and from the starting structure too where the guess goes far. A few collinear magnetic orders are tried wherever a moment survives, and the relaxation keeps the starting symmetry unless such an order lowers it. All this is at 0 K, for perfectly ordered crystals, without zero-point energy, spin–orbit coupling or a Hubbard U."}, "values": {"volume_Å3_per_atom": 12.31, "density_g_per_cm3": 3.79, "formation_energy_eV_per_atom": -2.151, "cohesive_energy_eV_per_atom": 5.22, "band_gap_eV": 3.35, "least_direct_gap_eV": 3.39, "magnetic_order": "none"}, "structure": {"cell": {"a": 6.801, "b": 4.981, "c": 12.359, "beta": 91.61}, "sites": [["K", "2e", 0, 0.209, 0.25], ["Zn", "4g", 0.2054, 0.3339, 0.5622], ["Zn", "4g", 0.4886, 0.1573, 0.1227], ["B", "2f", 0.5, 0.6621, 0.25], ["B", "4g", 0.1886, 0.1575, 0.9483], ["O", "2f", 0.5, 0.3855, 0.25], ["O", "4g", 0.0478, 0.2649, 0.8832], ["O", "4g", 0.2522, 0.1077, 0.4336], ["O", "4g", 0.2746, 0.298, 0.0344], ["O", "4g", 0.4047, 0.2001, 0.668]], "relaxed_in": "r²SCAN+rVV10", "starting_structure": "a measured one from the Crystallography Open Database", "before_relaxation": {"space_group": "P2/c", "cell": {"a": 6.882, "b": 4.994, "c": 12.575, "beta": 92.95}, "sites": [["K", "2e", 0, 0.2044, 0.25], ["Zn", "4g", 0.2083, 0.3351, 0.5602], ["Zn", "4g", 0.4894, 0.1532, 0.1239], ["B", "2f", 0.5, 0.6592, 0.25], ["B", "4g", 0.1901, 0.1554, 0.9513], ["O", "2f", 0.5, 0.3815, 0.25], ["O", "4g", 0.0417, 0.2567, 0.8897], ["O", "4g", 0.2575, 0.1056, 0.4347], ["O", "4g", 0.2755, 0.2961, 0.035], ["O", "4g", 0.4067, 0.204, 0.668]]}}, "measured": ["Measured at an unlisted temperature: a = 6.882 Å, b = 4.994 Å, c = 12.575 Å and β = 92.95° (Chen et al., Solid State Sciences, 2004; COD 1510922). The relaxed volume is 3.0% smaller. In the measured cell, the relaxed fractional coordinates put every atom within 0.11 Å of its measured place."], "notes_on_the_results": {"notes": ["Relaxed KZn₄(BO₃)₃: space group P2/c, 34 atoms in the primitive cell, 12.31 Å³ per atom, 3.79 g/cm³", "Neighbours: K has 12 O at 2.85 to 3.59 Å [2 more O at 4.17 Å]. Zn1 and Zn2 have 4 O at 1.90 to 1.98 Å [ZnO₄ tetrahedron, angles 103 to 122°]. B1 and B2 have 3 O at 1.34 to 1.40 Å. O1 has 1 B at 1.38 Å, 2 Zn at 1.94 Å and 2 K at 3.51 Å. O2 has 1 B at 1.34 Å, 1 Zn at 1.90 Å (B–O–Zn 120°) and 2 K at 2.89 and 3.11 Å. O3 has 1 B at 1.40 Å, 2 Zn at 1.93 and 1.98 Å and 1 K at 2.85 Å. O4 has 1 B at 1.39 Å, 2 Zn at 1.93 Å and 1 K at 3.33 Å. O5 has 1 B at 1.37 Å and 2 Zn at 1.96 and 1.97 Å. The shortest Zn–Zn distance is 3.15 Å, K–B 3.29 Å and K–Zn 3.56 Å.", "Formation energy: −2.151 eV per atom, from bcc K (space group Im-3m), hcp Zn (space group P6_3/mmc), α-rhombohedral B (space group R-3m) and O₂ molecules.", "Magnetism: no moments survive from a start with parallel spins.", "Band gap (r²SCAN+rVV10): 3.35 eV, indirect, from the zone-boundary point k = (0.5, 0.5, 0) to Γ. The least direct gap is 3.39 eV, at Γ. Here k is in the reciprocal axes of the conventional cell."]}, "run_times": {"this_calculation": ["The learned potential PET-MAD, first guess at the structure, which DFT may not use (34 atoms): 19 s on 4 vCPUs (Intel Xeon).", "r²SCAN+rVV10 single point, 2 runs (34 atoms): 9 s (24 k-points, spin-polarised) and 11 s (96 k-points) on 16 vCPUs (AMD EPYC).", "r²SCAN+rVV10 relaxation (34 atoms, 24 k-points, 8 steps): 11 s on 16 vCPUs (AMD EPYC).", "r²SCAN+rVV10 single point with band energies, 2 runs (34 atoms, 24 k-points): 6 s (bands at 20 k-points) and 14 s (bands at 77 k-points) on 16 vCPUs (AMD EPYC).", "Together these used 15 vCPU-minutes."]}}